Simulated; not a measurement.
{"formula": "LaTiO2N", "space_group": "Imma", "property": "refractive index and optical absorption", "method": {"name": "r²SCAN by independent particles, moved to HSE06's gap, without excitons, local fields, phonons or spin–orbit coupling", "program": "dft", "known_error": "In our tests on 54 crystals with direct gaps over 1.2 eV, it missed the refractive index measured below the gap by 3% on average, while Abbe numbers were about a quarter too high, and absorption near the edge was often only half the measured."}, "notes": ["r²SCAN misplaces the f levels of La, so the transitions from or to them are unreliable.", "The onsets share the error of HSE06's gap. In our tests on 25 oxides of early transition metals to which it gave 2 to 4 eV, HSE06 missed the measured gap, mostly an edge of absorption, by 0.4 eV on average, and was usually too wide.", "The remaining notes are on the crystal's structure and ground state.", "The gap in r²SCAN is typically 20 to 30% too narrow, by our tests."], "caution": "Some of these results are doubtful; see the notes after them.", "structure": {"cell": {"a": 5.519, "b": 7.952, "c": 5.571}, "sites": [["La", "4e", 0, 0.25, 0.4988], ["Ti", "4a", 0, 0, 0], ["O", "8g", 0.25, 0.0335, 0.25], ["N", "4e", 0, 0.25, 0.9359]], "relaxed_in": "r²SCAN", "starting_structure": "a calculated one from the Materials Project"}, "values": {"refractive_index_at_long_wavelengths": 2.74, "electronic_permittivity": 7.52, "refractive_index_at_589_nm": 3.2, "refractive_index_at_589_nm_by_polarisation": {"along a": 2.84, "along b": 3.71, "along c": 2.98}, "birefringence_at_long_wavelengths": 0.504, "birefringence_at_589_nm": 0.866, "abbe_number": null, "onset_of_direct_absorption_at_1_per_μm_eV": 2.16, "onset_above_band_gap_eV": 0.11, "onset_of_direct_absorption_at_10_per_μm_eV": 2.35, "direct_absorption_at_589_nm_per_μm": 0.13, "efficiency_of_an_ideal_solar_cell_0.5_μm_thick_by_direct_absorption_percent": 18.6}, "ground_state": {"method": "r²SCAN", "program": "dft", "energy_above_hull_meV_per_atom": 51, "magnetic_order": "none"}, "notes_on_the_results": {"notes": ["Every transition is moved up by 0.78 eV, which makes the least direct gap 2.06 eV, as in HSE06. That is also its band gap.", "The transition across r²SCAN's least direct gap, at Γ, is weak: its Kane energy 2|p|²/m is 0.02 eV, as a mean over polarisations (0.00 along a, 0.07 along b and 0.00 along c). The first transition at that point whose mean Kane energy is 1 eV or more lies 0.15 eV higher.", "The polarisations' onsets lie close together: their spread, from where one reaches 1 per μm to where all do, is 0.05 eV.", "Up to 9 eV, the mean ε₂, smoothed by 0.1 eV, has peaks of 8.3 at 4.4 eV and 6.6 at 5.5 eV.", "Light of 589 nm lies above the direct gap, so the index there is the real part of a complex one, which we haven't tested and which can change fast with the wavelength. The mean index rises by 0.1418 from 656 to 486 nm, for an Abbe number of 15.6, which doesn't count, since the crystal absorbs at or near those wavelengths.", "Sunlight (AM1.5G) offers 13.4 mA/cm² above the band gap of 2.06 eV, of which a film 500 nm thick on a mirror, with no reflection at its front, absorbs 11.5. With only the radiative loss of a perfect absorber with that gap, a film's efficiency would be 18.6%.", "The remaining notes are on the crystal's structure and ground state.", "The crystal lies 51 meV per atom above another structure of this formula, one from the Materials Project in space group I2_12_12_1."]}, "run_times": {"this_property": ["HSE06 single point with band energies (10 atoms, 5×5×5 k-mesh, bands at 6 k-points): 17 s on 16 vCPUs (AMD EPYC).", "r²SCAN single point with independent-particle optics (10 atoms, 5×5×5 k-mesh, 103 bands, k·p interpolation between the k-points): 44 s on 4 vCPUs (AMD EPYC).", "r²SCAN single point with independent-particle optics (10 atoms, 5×5×5 k-mesh, 1 k-point for the optics, 48 empty bands): 10 s on 4 vCPUs (AMD EPYC).", "Together these used 8.1 vCPU-minutes."]}}